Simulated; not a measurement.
{"formula": "Na3AlAs2", "space_group": "Ibam", "property": "effective masses", "method": {"name": "r²SCAN without spin–orbit coupling or phonons, as the bare bands' conductivity masses, averaged over each edge's carriers at 300 K", "program": "The DFT code and BoltzTraP2 26.3.1", "known_error": "In our tests against HSE06 with spin–orbit coupling, r²SCAN's mean masses were 8% off for the electrons of 12 semiconductors and 13% off for the holes of nine, which were mostly too light."}, "notes": ["A carrier's mass is the harmonic mean over directions.", "The distance to the next band is the least at one k-point, among the states within 0.1 eV of the edge.", "Coordinates of k are in the reciprocal axes of the conventional cell.", "The remaining notes are on the crystal's structure and ground state.", "The gap in r²SCAN is typically 20 to 30% too narrow, by our tests."], "structure": {"cell": {"a": 6.903, "b": 13.597, "c": 6.158}, "sites": [["Na", "4a", 0, 0, 0.25], ["Na", "8j", 0.1899, 0.3114, 0], ["Al", "4b", 0.5, 0, 0.25], ["As", "8j", 0.2018, 0.6037, 0]], "relaxed_in": "r²SCAN", "starting_structure": "a calculated one from the Materials Project"}, "values": {"electron_mass_mₑ": 0.19, "electron_masses_by_direction_mₑ": {"along c": 0.16, "along a": 0.18, "along b": 0.25}, "electron_density_of_states_mass_mₑ": 0.18, "effective_density_of_conduction_states_at_300_K_per_cm3": 2e+18, "conduction_bottom_at": "Γ", "distance_to_the_next_conduction_band_eV": 0.34, "hole_mass_mₑ": 1.3, "hole_masses_by_direction_mₑ": {"along c": 0.64, "along a": 2.7, "along b": 2.9}, "hole_density_of_states_mass_mₑ": 4.2, "effective_density_of_valence_states_at_300_K_per_cm3": 2.2e+20, "valence_top_at": "near k = (0, 0, 0.5)", "distance_to_the_next_valence_band_eV": 0.16}, "ground_state": {"method": "r²SCAN", "program": "dft", "energy_above_hull_meV_per_atom": 0, "magnetic_order": "none"}, "run_times": {"this_property": ["r²SCAN single point with band energies, 2 runs (12 atoms, 32 k-points): 7 s (bands at 1 k-point) and 12 s (bands at 40 k-points) on 4 vCPUs (AMD EPYC).", "r²SCAN single point with band energies, 5 runs (12 atoms, 32 k-points): from 13 s (bands at 320 k-points) to 33 s (bands at 254 k-points) on 16 vCPUs, summing to 91 s.", "BoltzTraP2, band interpolation and Boltzmann transport (12 atoms, 6 bands, 766 irreducible k-points): 19 s on 4 vCPUs (AMD EPYC).", "Together these used 27 vCPU-minutes."]}}